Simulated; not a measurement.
{"formula": "W5B21", "space_group": "P6_3/m", "property": "the elastic constants, and the bulk, shear and Young's moduli", "method": {"name": "small strains, starting from the crystal as relaxed in r²SCAN+rVV10", "program": "our DFT code", "run_in": "r²SCAN+rVV10", "as_run": ["Our DFT code strained the relaxed crystal, in r²SCAN+rVV10."], "by_quantity": ["elastic constant C₁₁, elastic constant C₁₂, elastic constant C₁₃, elastic constant C₃₃, elastic constant C₄₄, elastic constant C₆₆: r²SCAN+rVV10; in the model cell's axes, which needn't be the real crystal's"], "in_general": "The cell is strained slightly along each independent direction, its atoms are relaxed, and the elastic constants are read from the stresses, in the ground state's own method and magnetic order. The moduli are Hill's means for a dense polycrystal at 0 K. They say how a perfect crystal gives at first, and nothing of when it yields or breaks. Our DFT code, VASP or ABINIT gives the forces and stresses, and our own scripts fit the constants to them. Outside our DFT code they also relax the atoms, and they correct VASP's stress for its cutoff.", "caveats": ["The compound usually called WB₄ is really about WB₄.₂, with triangles of B in place of a third of the W on one site, at random. This is an ordered model of it. Stoichiometric WB₄, made under high pressure, is calculated apart."]}, "notes": ["Our DFT code strained the relaxed crystal, in r²SCAN+rVV10."], "structure": {"cell": {"a": 8.96, "c": 6.336}, "sites": [["W", "2a", 0, 0, 0.25], ["W", "2c", "1/3", "2/3", 0.25], ["W", "6h", -0.0017, 0.3353, 0.25], ["B", "6h", 0.5476, 0.3362, 0.25], ["B", "12i", 0.1107, 0.2226, 0.0019], ["B", "12i", 0.1108, 0.5539, -0.0049], ["B", "12i", 0.2197, 0.4437, -0.0036]], "relaxed_in": "r²SCAN+rVV10", "starting_structure": "a guess, made by ordering the partly filled sites of the structure that Lech et al. measured in 2015"}, "values": {"bulk_modulus_in_GPa": 297, "shear_modulus_in_GPa": 258, "Young's_modulus_in_GPa": 600}, "notes_on_the_results": {"notes": ["Elastic constants in GPa (atoms relaxed under strains of about 2%, x along a and y in the plane of a and b): C₁₁ = 645, C₁₂ = 111, C₁₃ = 149, C₃₃ = 563, C₄₄ = 274.", "A polycrystal, by Hill's mean: bulk modulus 297 GPa, shear modulus 258 GPa, Young's modulus 600 GPa, Poisson's ratio 0.16."]}, "run_times": {"this_calculation": ["Our DFT code, r²SCAN+rVV10 relaxation in a fixed cell for the elastic constants, 4 runs (52 atoms, 704 k-points): from 2.2 min (5 steps) to 40 min (7 steps) on 16 vCPUs, summing to 63 min."]}}